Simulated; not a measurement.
{"molecule": "Ta(OH)4", "what": "How tetrahydroxotantalum ionises, takes up an electron and breaks into ions, in the gas", "formula": "H4O4Ta", "ligands": {"OH": "hydroxo"}, "about": "Each species is calculated as one molecule in vacuum, in its lowest form found. Molecules are chosen to fill series, and some have never been made.", "series": ["The ions of M(OH)4, in the gas", "The ions of TaX4, in the gas", "The ions of TaF₄₋ₙ(OH)ₙ, in the gas", "The ions of TaCl₄₋ₙ(OH)ₙ, in the gas", "The ions of Ta(OH)ₙ, in the gas", "Ions by the loss of OH from M(OH)4, in the gas", "Ions by the loss of X from TaX4, in the gas", "Ions by the loss of OH from Ta(OH)ₙ, in the gas"], "method": {"program": "PySCF 2.15.1, with density fitting. Our own code converges most of its orbitals, by direct minimisation, moves the atoms, and does some of its sums in a faster order.", "structures": "Relaxed in ωB97X-D3(BJ) and def2-TZVP (def2-SVP on C and H past 12 atoms), with core potentials beyond Kr, and with diffuse s and p functions for an anion. Differences of its forces gave the harmonic vibrations. Hirshfeld's charges and spins rest on spherical, spin-restricted Hartree–Fock atoms in their ground configurations, with fractional fillings.", "search": "A neutral's shapes, conformers and spins were searched with the learned potential OrbMol-v2, and then with DFT. Each ion was relaxed in its likely spins, first in def2-SVP, from the neutral's structure, from forms that the potential proposed and, with up to 8 atoms, from stretched and bent ones. It's the lowest form that any start reached, even if its bonds changed. Other isomers weren't searched for, and may lie lower.", "energies": "Differences of single points on those structures, with all electrons and scalar relativity (X2C), in x2c-TZVPPall with diffuse s, p and d functions (on H, x2c-TZVPall with a diffuse s). Each electronic state is the lowest found in ωB97X-D3(BJ), and the other methods start from it. Open shells are unrestricted, and so is a singlet where that was found to lower it. The main method is ωB97M-V, whose VV10 term is added after convergence, and B2GP-PLYP is a double hybrid. Each species has the spin that is lowest in ωB97M-V, unless all three other functionals put another lower. PBE0, and r²SCAN more so, tend to spread a hole or an extra electron too widely, which makes such ions too stable. An anion counts only if it holds its electron, in ωB97M-V and at its own structure, since the energy of one that doesn't depends on the basis.", "CCSD(T)": "On BHandHLYP's determinant of the same state, in x2c-QZVPPall with diffuse s to f functions (on H, x2c-TZVPPall with diffuse s and p). The empty orbitals are cut to the natural ones with fillings over about 10⁻⁴, and MP2 adds the rest. The valence is correlated, with the outer core of groups 1 to 12 and the filled d shell of groups 13 and 14. It isn't extrapolated to a complete basis.", "shared_terms": "Every method's value includes the same spin–orbit shift, from two-component X2C with Boettger's screening, in a split-valence basis, with 30% exact and 70% non-collinear Slater exchange, whose spin part is scaled where a transition metal's spin would otherwise change. In tests that scaling itself lowered a state by up to 0.14 eV (2% of an ionisation energy), and which states had it isn't recorded. The shift can also miss much of a degenerate level's lowering, which matters most in small radicals of heavy metals. Adiabatic values and thresholds are for 0 K, with the same unscaled zero-point energies. Vertical ones have none. An affinity is positive where the anion lies below the neutral.", "neutrals_whose_search_was_refined_in_PBE0-D3(BJ)_in_dft": ["Ta(OH)4", "Ta(OH)3", "OH"]}, "checks_against_measurements": ["On 24 measured vertical ionisation energies of transition metals' compounds (d⁰ and d¹⁰ halides and oxides, metallocenes and two carbonyls), ωB97M-V is off by a mean of 0.22 eV (2.3%), which passes the limit of 5% that was set beforehand, as do its trends. It had no case like this one, so this counts as unchecked.", "On 23 measured adiabatic ionisation energies of transition metals' compounds (small oxides, carbonyls, Cp compounds and three monofluorides), ωB97M-V is off by a mean of 0.22 eV (2.9%), which passes the limit of 5% that was set beforehand, as do its trends. It had no case like this one, so this counts as unchecked.", "On 36 measured adiabatic electron affinities of transition metals' compounds (mostly oxides and carbonyls, with only two halides), ωB97M-V is off by a mean of 0.20 eV (9.8%), which passes the limit of 12% that was set beforehand, as do its trends. It had no case like this one, so this counts as unchecked.", "On 14 measured vertical detachment energies (two thirds of them of metal halides' closed-shell anions), ωB97M-V is off by a mean of 0.13 eV (2.7%), but that is too few to judge. It gave no value for 1 more. Its mean signed error is -2.0%, and its largest is 0.22 eV. Its differences between related molecules are 17% off, and 5 of the 5 that are clearly not zero have the right sign. The other methods' mean errors are PBE0-D3(BJ) 11.1% on 14, r²SCAN-D4 15.0% on 14, B2GP-PLYP-D3(BJ) 5.4% on 14, CCSD(T) 1.2% on 14.", "On 16 measured thresholds of dissociative ionisation (of halomethanes, three hydrides and three carbonyls), ωB97M-V is off by a mean of 0.25 eV (2.1%), which passes the limit of 3% that was set beforehand, as do its trends. It had no case like this one, so this counts as unchecked.", "Vertical affinities and the other thresholds have no check of their own."], "check_of_the_search": "120 of these molecules, of up to 25 atoms, were drawn at random and calculated again from other starts, with twice the search. Of 63 main-group ones, 59 kept their ionisation energies and adiabatic affinity within 0.05 eV (about 0.5% of an ionisation energy), and in 1 a value changed by over 0.2 eV or only one search found the ion. Of 57 with a transition metal, 54 kept their ionisation energies and adiabatic affinity within 0.05 eV (about 0.5% of an ionisation energy), and in none a value changed by over 0.2 eV or only one search found the ion.", "check_in_a_second_code": "Psi4 1.11 repeated ωB97M-V's single points for 56 small molecules drawn at random, from its own first guess and with no search for the electronic state. Of 99 adiabatic ionisation energies and affinities, 88 agree within 0.02 eV (about 0.2% of an ionisation energy, or 1% of an affinity), and 9 differ by over 0.1 eV. In 8 of those Psi4's total energies are the higher, as they would be if it stopped in a higher state. The median difference is 0.3 meV. ", "doubts": ["Some of these results are doubtful; see the notes after them."], "ionisation": {"vertical_ionisation_energy": {"eV": {"ωB97M-V": 6.92, "PBE0-D3(BJ)": 6.88, "r²SCAN-D4": 6.8, "B2GP-PLYP-D3(BJ)": 6.76, "CCSD(T)": 6.81}, "agreement": "They agree on its sign, and span 0.16 eV (2% of ωB97M-V's).", "of_which_eV": {"spin–orbit": 0.01}}, "adiabatic_ionisation_energy": {"eV": {"ωB97M-V": 5.19, "PBE0-D3(BJ)": 5.18, "r²SCAN-D4": 5.2, "B2GP-PLYP-D3(BJ)": 5.09, "CCSD(T)": 5.19}, "agreement": "They agree on its sign, and span 0.11 eV (2% of ωB97M-V's).", "of_which_eV": {"zero-point": -0.02, "spin–orbit": -0.07}}, "the_ion's_relaxation_from_the_neutral's_structure_in_ωB97M-V_eV": -1.63, "the_orbital_that_is_emptied_in_ωB97M-V": {"percent_on": {"Ta 5d": 62, "Ta 6s": 21, "O 2p": 13, "beyond the free atoms' filled and partly filled shells": 4}, "rms_radius_Å": 1.5, "without_that_electron_it_is_a": "singlet"}}, "attachment": {"adiabatic_electron_affinity": {"eV": {"ωB97M-V": 0.76, "PBE0-D3(BJ)": 0.55, "r²SCAN-D4": 0.51, "B2GP-PLYP-D3(BJ)": 0.75, "CCSD(T)": 0.93}, "agreement": "They agree on its sign, and span 0.42 eV (55% of ωB97M-V's).", "of_which_eV": {"zero-point": 0.04, "spin–orbit": -0.04}}, "anion's_vertical_detachment_energy": {"eV": {"ωB97M-V": 1.4, "PBE0-D3(BJ)": 1.24, "r²SCAN-D4": 1.13, "B2GP-PLYP-D3(BJ)": 1.35, "CCSD(T)": 1.46}, "agreement": "They agree on its sign, and span 0.33 eV (24% of ωB97M-V's).", "of_which_eV": {"spin–orbit": 0.02}}, "the_extra_electron's_orbital_in_the_relaxed_anion_in_ωB97M-V": {"percent_on": {"Ta 5d": 60, "Ta 6s": 36}, "rms_radius_Å": 1.8, "without_that_electron_it_is_a": "doublet"}, "notes": ["At the neutral's structure, Ta(OH)4⁻ isn't bound in these calculations, so no vertical affinity is given."]}, "breaking": {"a_threshold_is": "The least energy that an electron has to bring, for two parts at rest in their lowest forms. An ion can appear later than that, since no barrier or rate of breaking is calculated, and attachment happens only at the molecule's resonances, which aren't calculated either. A negative threshold means that the step gives out energy. To break a bond into neutrals or an ion pair, an electron usually has to excite the molecule first, which can take several eV more than the energy given. Only the breaks that are listed were calculated, and another, such as one within a ligand or the loss of H2 or HX, may need less.", "breaks": [{"parts": [{"species": "Ta(OH)3", "name": "trihydroxotantalum", "spins": {"Ta(OH)3": "singlet", "Ta(OH)3⁺": "doublet", "Ta(OH)3⁻": "doublet"}, "in_ωB97M-V_eV": {"adiabatic ionisation energy": 6.34, "adiabatic electron affinity": -0.11}}, {"species": "OH", "name": "hydroxyl radical", "spins": {"OH": "doublet", "OH⁺": "triplet", "OH⁻": "singlet"}, "in_ωB97M-V_eV": {"adiabatic ionisation energy": 12.98, "adiabatic electron affinity": 1.7}}], "thresholds": [{"bond dissociation energy at 0 K": "Ta(OH)4 → Ta(OH)3 + OH", "eV": {"ωB97M-V": 4.37, "PBE0-D3(BJ)": 4.46, "r²SCAN-D4": 4.64, "B2GP-PLYP-D3(BJ)": 4.41, "CCSD(T)": 4.32}, "agreement": "They agree on its sign, and span 0.32 eV (7% of ωB97M-V's).", "of_which_eV": {"zero-point": -0.16, "spin–orbit": -0.02}}, {"dissociative ionisation": "e⁻ + Ta(OH)4 → Ta(OH)3⁺ + OH + 2 e⁻", "eV": {"ωB97M-V": 10.71, "PBE0-D3(BJ)": 10.63, "r²SCAN-D4": 10.71, "B2GP-PLYP-D3(BJ)": 10.66, "CCSD(T)": 10.68}, "agreement": "They agree on its sign, and span 0.08 eV (1% of ωB97M-V's).", "of_which_eV": {"zero-point": -0.1, "spin–orbit": 0.0}, "dissociation_energy_of_Ta(OH)4⁺_into_these_in_ωB97M-V_eV": 5.52}, {"dissociative ionisation": "e⁻ + Ta(OH)4 → Ta(OH)3 + OH⁺ + 2 e⁻", "eV": {"ωB97M-V": 17.34, "PBE0-D3(BJ)": 17.41, "r²SCAN-D4": 17.63, "B2GP-PLYP-D3(BJ)": 17.34, "CCSD(T)": 17.25}, "agreement": "They agree on its sign, and span 0.38 eV (2% of ωB97M-V's).", "of_which_eV": {"zero-point": -0.2, "spin–orbit": -0.02}, "dissociation_energy_of_Ta(OH)4⁺_into_these_in_ωB97M-V_eV": 12.15}, {"dissociative attachment": "e⁻ + Ta(OH)4 → Ta(OH)3⁻ + OH", "eV": {"ωB97M-V": 4.48, "PBE0-D3(BJ)": 4.43, "r²SCAN-D4": 4.57, "B2GP-PLYP-D3(BJ)": 4.51, "CCSD(T)": 4.3}, "agreement": "They agree on its sign, and span 0.27 eV (6% of ωB97M-V's).", "of_which_eV": {"zero-point": -0.18, "spin–orbit": 0.01}, "dissociation_energy_of_Ta(OH)4⁻_into_these_in_ωB97M-V_eV": 5.23}, {"dissociative attachment": "e⁻ + Ta(OH)4 → Ta(OH)3 + OH⁻", "eV": {"ωB97M-V": 2.66, "PBE0-D3(BJ)": 2.88, "r²SCAN-D4": 3.03, "B2GP-PLYP-D3(BJ)": 2.67, "CCSD(T)": 2.55}, "agreement": "They agree on its sign, and span 0.48 eV (18% of ωB97M-V's).", "of_which_eV": {"zero-point": -0.15, "spin–orbit": -0.02}, "dissociation_energy_of_Ta(OH)4⁻_into_these_in_ωB97M-V_eV": 3.42}, {"ion pair": "e⁻ + Ta(OH)4 → Ta(OH)3⁺ + OH⁻ + e⁻", "eV": {"ωB97M-V": 9.0, "PBE0-D3(BJ)": 9.05, "r²SCAN-D4": 9.1, "B2GP-PLYP-D3(BJ)": 8.92, "CCSD(T)": 8.9}, "agreement": "They agree on its sign, and span 0.20 eV (2% of ωB97M-V's).", "of_which_eV": {"zero-point": -0.1, "spin–orbit": 0.0}}]}], "notes": ["In ωB97M-V the lowest dissociative ionisation here is e⁻ + Ta(OH)4 → Ta(OH)3⁺ + OH + 2 e⁻, at 10.71 eV. It's the lowest in the other methods too.", "In ωB97M-V the lowest dissociative attachment here is e⁻ + Ta(OH)4 → Ta(OH)3 + OH⁻, at 2.66 eV. It's the lowest in the other methods too."]}, "structures": [{"species": "Ta(OH)4", "spin": "doublet", "⟨S²⟩_in_ωB97M-V": 0.75, "in_ωB97X-D3(BJ)": {"parts": [{"part": "Ta", "count": 1, "Hirshfeld_charge_e": 0.72, "Hirshfeld_spin": 0.84}, {"part": "OH", "count": 4, "distances_Å": {"Ta–O": 1.916}, "Hirshfeld_charge_e": -0.18, "Hirshfeld_spin": 0.04}], "angles_degrees": {"O–Ta–O": [94, 99, 140]}, "zero_point_energy_eV": 1.401, "atoms_Å": "Ta 0.000 0.000 0.000; O 0.618 -0.459 -1.755; H 1.229 -1.115 -2.087; O 1.591 0.823 0.679; H 2.037 1.648 0.494; O -1.762 0.471 -0.585; H -2.388 1.145 -0.327; O -0.448 -0.840 1.663; H -0.848 -1.677 1.893"}}, {"species": "Ta(OH)4⁺", "spin": "singlet", "starts_relaxed": {"by the learned potential": 38, "by DFT": 2}, "in_ωB97X-D3(BJ)": {"parts": [{"part": "Ta", "count": 1, "Hirshfeld_charge_e": 1.12}, {"part": "OH", "count": 4, "distances_Å": {"Ta–O": 1.829}, "Hirshfeld_charge_e": -0.03}], "angles_degrees": {"O–Ta–O": [109, 110]}, "zero_point_energy_eV": 1.38, "atoms_Å": "Ta 0.000 0.000 0.000; O 0.602 -0.947 -1.444; H 0.923 -1.430 -2.207; O 1.301 1.159 0.557; H 1.975 1.774 0.850; O -1.495 0.942 -0.471; H -2.283 1.433 -0.714; O -0.408 -1.157 1.357; H -0.620 -1.765 2.067"}}, {"species": "Ta(OH)4⁻", "spin": "singlet", "spins_relaxed": ["singlet", "triplet"], "starts_relaxed": {"by the learned potential": 68, "by DFT": 6}, "in_ωB97X-D3(BJ)": {"parts": [{"part": "Ta", "count": 1, "Hirshfeld_charge_e": 0.17}, {"part": "OH", "count": 4, "distances_Å": {"Ta–O": 1.982}, "Hirshfeld_charge_e": -0.29}], "angles_degrees": {"O–Ta–O": [90, 180]}, "zero_point_energy_eV": 1.366, "atoms_Å": "Ta 0.000 0.000 0.000; O 0.374 -0.354 -1.914; H 1.282 -0.245 -2.201; O 1.913 0.415 0.304; H 2.167 0.667 1.193; O -1.916 -0.412 -0.300; H -2.163 -0.652 -1.196; O -0.383 0.351 1.913; H -1.297 0.251 2.185"}}], "notes_on_the_results": {"doubts": ["In the reference determinant of B2GP-PLYP-D3(BJ), Ta(OH)3⁻ is a mixture of spins (⟨S²⟩ is 0.93, against 0.75 for a pure doublet), which makes B2GP-PLYP-D3(BJ) less sure."]}, "run_times": ["ωB97X-D3(BJ) relaxations of a neutral species, with its vibrations, and its single points in four functionals and with spin–orbit coupling, and its ions at that structure, its Hartree–Fock orbitals and its dipole in small fields, in PySCF (9 atoms): 412 s on 8 vCPUs (AMD EPYC).", "CCSD(T) in a quadruple-zeta basis, in PySCF, 10 runs (7 to 9 atoms): 99 to 1,198 s each on 16 vCPUs (AMD EPYC, Intel Xeon).", "search over the ions' shapes, conformers and spins, with the learned potential OrbMol-v2, 2 runs (7 to 9 atoms): 35 to 91 s each on 4 vCPUs (AMD EPYC, Intel Xeon).", "ωB97X-D3(BJ) relaxations of a cation, with its vibrations, and its single points in four functionals and with spin–orbit coupling, in PySCF (9 atoms): 240 s on 8 vCPUs (AMD EPYC).", "ωB97X-D3(BJ) relaxations of an anion, with its vibrations, and its single points in four functionals and with spin–orbit coupling, in PySCF (9 atoms): 595 s on 8 vCPUs (AMD EPYC).", "ωB97X-D3(BJ) relaxations of a neutral species, with its vibrations, and its single points in four functionals and with spin–orbit coupling, and its ions at that structure, its Hartree–Fock orbitals and its dipole in small fields, in PySCF, 2 runs (2 to 7 atoms): 21 to 391 s each on 4 vCPUs (AMD EPYC).", "ωB97X-D3(BJ) relaxations of a cation, with its vibrations, and its single points in four functionals and with spin–orbit coupling, in PySCF, 2 runs (2 to 7 atoms): 16 to 453 s each on 4 vCPUs (AMD EPYC).", "ωB97X-D3(BJ) relaxations of an anion, with its vibrations, and its single points in four functionals and with spin–orbit coupling, in PySCF, 2 runs (2 to 7 atoms): 16 to 1,661 s each on 4 vCPUs (AMD EPYC).", "CCSD(T) in a quadruple-zeta basis, in PySCF, 3 runs (2 atoms): 8 s each on 4 vCPUs (AMD EPYC)."]}